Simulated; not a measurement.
{"formula": "Ni3(BO3)2", "space_group": "Pnnm", "property": "the electronic and static permittivities, Born charges and optical vibrations at Γ", "method": {"name": "the dielectric response, starting from the crystal as relaxed in HSE06", "program": "our DFT code", "run_in": "HSE06", "as_run": ["Our DFT code calculated the response to a field and the vibrations at Γ by perturbation theory in HSE06, for the relaxed crystal, in its magnetic order and averaged over that order's domains. The force constants come from a coarser k-mesh than usual, on which soft polar vibrations come out too soft."], "by_quantity": ["birefringence: HSE06, of the electrons alone, at long wavelengths; in size", "refractive index: HSE06, of the electrons alone, at long wavelengths"], "in_general": "Perturbation theory gives the electronic permittivity and, except in most magnets, the Born charges. Where it can't take the ground state's functional, another stands in. Harmonic vibrations give the ions' part. Against measurements, r²SCAN's electronic permittivity was typically 5% off (HSE06's 2%), at worst 31% high or 66% low, and the top frequency 3%. Across 120 crystals, r²SCAN's static permittivity was typically 4% off below 20, and 21% above. Our DFT code gives the electrons' response and force constants. A repeat uses VASP. Our own scripts take slopes where runs give only forces or Berry phases, impose symmetry and sum rules, find the modes, and apply Gonze and Lee's formulas."}, "caution": "Some of these results are doubtful; see the notes after them.", "values": {"electronic_permittivity": 3.61, "static_permittivity": 7.4, "refractive_index": 1.899, "birefringence": 0.054, "lowest_optical_vibration_at_Γ_in_cm⁻¹": 130, "highest_vibration_at_Γ_without_the_longitudinal_shift_in_cm⁻¹": 1299, "highest_vibration_at_Γ_with_the_longitudinal_shift_in_cm⁻¹": 1421}, "structure": {"cell": {"a": 4.454, "b": 5.409, "c": 8.312}, "sites": [["Ni", "2a", 0, 0, 0], ["Ni", "4f", 0, 0.5, 0.1837], ["B", "4g", 0.4575, 0.2537, 0], ["O", "4g", 0.2468, 0.6762, 0], ["O", "8h", 0.2008, 0.7011, 0.3602]], "relaxed_in": "HSE06", "starting_structure": "a measured one from the Crystallography Open Database"}, "notes_on_the_results": {"notes": ["Our DFT code calculated the response to a field and the vibrations at Γ by perturbation theory in HSE06, for the relaxed crystal, in its magnetic order and averaged over that order's domains. The force constants come from a coarser k-mesh than usual, on which soft polar vibrations come out too soft.", "Electronic permittivity ε∞, with the ions held: 3.72 along a, 3.57 along b and 3.52 along c, with a mean of 3.61. Well below the gap and above the vibrations, the mean gives a refractive index of 1.899, and the birefringence is 0.054.", "Born charges in e, as means over directions: Ni1 +1.99 (principal values +1.40, +2.07 and +2.50), Ni2 +2.20 (principal values +2.02, +2.21 and +2.38), B +2.29 (principal values +1.27, +2.37 and +3.22), O1 −1.90 (principal values −2.67, −1.73 and −1.29), O2 −1.80 (principal values −2.19, −1.71 and −1.49).", "Static permittivity, with the ions free and the cell held: 7.77 along a, 7.78 along b and 6.72 along c, with a mean of 7.42. Of the 3.82 that the ions add to the mean, 0.80 comes from the vibration at 330 cm⁻¹ (kinetic energy 47% O and 43% Ni), 0.64 from that at 318 cm⁻¹ (47% O, 40% Ni and 13% B) and 0.62 from that at 367 cm⁻¹ (50% Ni and 45% O). The lowest vibration that adds 0.1 or more is at 250 cm⁻¹ (88% Ni), and adds 0.24. The polar vibrations' mean frequency, weighted by what each adds and taken over inverse squares, is 367 cm⁻¹. That leaves out those under 208 cm⁻¹, which together add only 0.10.", "Optical vibrations at Γ, without the longitudinal shift, run from 130 to 1299 cm⁻¹, and number 63. The lowest one's kinetic energy is 57% Ni and 36% O, and the highest one's 70% B and 29% O. With the field that a long polar wave brings, the highest frequency in any direction is 1421 cm⁻¹."]}, "run_times": {"this_calculation": ["Our DFT code, HSE06 DFPT Γ-point phonons with their ground state (44 atoms, 12 k-points, spin-polarised): 3.7 h on 32 vCPUs (AMD EPYC).", "Our DFT code, HSE06 single point (44 atoms, 12 k-points, spin-polarised): 18 min on 16 vCPUs (Intel Xeon).", "Our DFT code, HSE06 DFPT permittivity and Born charges with their ground state (44 atoms, 12 k-points, spin-polarised): 20 min on 32 vCPUs (AMD EPYC).", "Together these used 133 vCPU-hours."]}}